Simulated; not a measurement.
{"formula": "Mg3TeO6", "space_group": "R-3", "property": "band gap", "method": {"name": "HSE06, without phonons or spin–orbit coupling, but for the values that name the coupling", "program": "dft"}, "notes": ["The change that spin–orbit coupling makes to the gap is from HSE06 made self-consistent with it.", "Coordinates of k are in the reciprocal axes of the conventional cell."], "caution": "The crystal's structure or ground state is in some doubt; see the notes after the results.", "structure": {"cell": {"a": 8.6, "c": 10.322}, "sites": [["Mg", "18f", 0.0404, 0.2653, 0.2111], ["Te", "3a", 0, 0, 0], ["Te", "3b", 0, 0, 0.5], ["O", "18f", 0.025, 0.1857, 0.8844], ["O", "18f", 0.0291, 0.2017, 0.4006]], "relaxed_in": "r²SCAN", "starting_structure": "a calculated one from the Materials Project"}, "values": {"band_gap_eV": 5.1, "gap_type": "indirect", "valence_top_at": "zone-boundary point k = (0.5, 0.5, 0)", "conduction_bottom_at": "Γ", "least_direct_gap_eV": 5.34, "least_direct_gap_at": "Γ", "band_gap_with_spin_orbit_eV": 5.11, "least_direct_gap_with_spin_orbit_eV": 5.34}, "ground_state": {"method": "r²SCAN", "program": "dft", "energy_above_hull_meV_per_atom": 0, "band_gap_eV": 4.0, "band_gap_with_spin_orbit_eV": 4.0, "magnetic_order": "none"}, "notes_on_the_results": {"notes": ["The remaining notes are on the crystal's structure and ground state.", "Learned potentials relaxed some other structures of this formula and put them higher, and DFT didn't calculate them, so one may still be lower."], "on_the_method": {"known_error": "In our tests on crystals other than halides to which it gave 4 to 6 eV, HSE06 missed 14 measured band gaps by 0.4 eV on average, nearly always too narrow, and 28 edges of absorption by as much, either way."}}, "run_times": {"this_property": ["HSE06 single point with band energies, 2 runs (20 atoms, 3×3×3 k-mesh): 34 s (bands at 2 k-points) and 38 s (bands at 1 k-point) on 16 vCPUs (AMD EPYC).", "HSE06+SOC single point with band energies (20 atoms, 3×3×3 k-mesh, bands at 1 k-point): 99 s on 32 vCPUs (Intel Xeon).", "Together these used 72 vCPU-minutes."]}}